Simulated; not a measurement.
{"formula": "ScNi4Sn6", "space_group": "I-42m", "property": "optical response and colour of a metal", "method": {"name": "r²SCAN", "program": "dft", "known_error": "In our tests on 21 metals, its reflectance near 633 nm missed the measured one by 4 percentage points in the median, but by 19 to 28 in copper, TiN and AuAl₂, and in an earlier test by 38 in VN."}, "notes": ["The spectrum is that of independent particles, without local fields or spin–orbit coupling. The free electrons' damping isn't calculated, but taken as 0.1 eV. The transitions between bands are smeared by 0.1 eV, and their lifetimes, which would smooth peaks and dips, are left out.", "A reflectance is a flat surface's at normal incidence, and the colour is that of its mirror reflection in daylight. They and ε are means over polarisations. The film is free-standing and has that mean ε, and the sunlight is AM1.5G. The sphere is far smaller than the wavelength, and a value for a range is a mean over photon energy. The dip is the lowest clear local minimum from 390 to 750 nm, and its place is only rough.", "The lowest plasmon is taken as the first energy at which ε₁ rises through zero with an ε₂ under 2, or under 5 if that zero is sharp. The strongest peak of energy loss can lie far higher. Over 8 eV ε₁ often grazes zero, so the plasmon can be many eV wide, and another zero could have counted. Its energy hasn't been tested against measurement.", "The remaining notes are on the crystal's structure and ground state.", "r²SCAN puts grey tin, the reference for Sn, about 0.1 eV per atom too far below white tin, the metal (against the real difference in Mehl et al., arXiv:2010.07168). So a metal's formation energy can be about 0.1 eV too high for each Sn atom, as our fit to measured intermetallics also finds, with a wide scatter. That changes its energy above the hull only where elemental Sn is a competing phase."], "structure": {"cell": {"a": 6.734, "c": 9.221}, "sites": [["Sc", "2a", 0, 0, 0], ["Ni", "8i", 0.1834, 0.1834, 0.4343], ["Sn", "4c", 0, 0.5, 0], ["Sn", "8i", 0.1622, 0.1622, 0.7139]], "relaxed_in": "r²SCAN", "starting_structure": "a calculated one from the Open Quantum Materials Database"}, "values": {"unscreened_plasma_energy_of_free_electrons_eV": 3.73, "least_unscreened_plasma_energy_over_polarisations_eV": 2.86, "polarisation_of_plasmon_and_onset": "across c", "lowest_plasmon_eV": 14.32, "interband_onset_eV": null, "reflectance_percent": {"450 nm": 53, "550 nm": 57, "633 nm": 57, "650 nm": 56}, "permittivity_at_633_nm": {"ε1": 2.9, "ε2": 27}, "dip_in_reflectance": {"wavelength_nm": 400, "reflectance_percent": 50}, "interband_ε2": {"0.5 eV": 88, "0.75 eV": 46, "1 eV": 28, "1.25 eV": 19, "1.5 eV": 16, "2 eV": 26, "3 eV": 16, "5 eV": 9.1}, "colour_CIELAB": {"L*": 80, "a*": 0, "b*": 4, "C*": 4}, "sunlight_absorbed_by_an_opaque_piece_percent": 41, "daylight_through_a_10_nm_film_percent": 20, "width_of_hyperbolic_range_eV": 0.0, "absorption_of_a_small_sphere_in_water_um2_per_um3": {"400 to 700 nm": 13, "700 to 1350 nm": 6.1}, "mean_interband_ε2_from_800_to_2500_nm": 34}, "ground_state": {"method": "r²SCAN", "program": "dft", "energy_above_hull_meV_per_atom": 102, "magnetic_order": "none"}, "notes_on_the_results": {"notes": ["The free electrons' plasma energy is 3.73 eV (4.1 across c and 2.9 along c). The plasmon is given for light polarised across c, where the crystal conducts best. That polarisation's ε₁ first rises through zero at 1.45 eV, but with an ε₂ of 15 that is too damped to count as a plasmon. The lowest zero that is sharp, or has little loss, is the plasmon at 14.32 eV.", "Up to 8 eV, the mean ε₂ of the transitions between bands has a local peak of 27 at 2.0 eV. For light polarised across c, the ε₂ of the transitions between bands is already over 1 at 0.3 eV, the lowest energy that is looked at, so no onset is given. A clear window, in which it stays under 1 just above the plasmon, is looked for only where the plasmon lies under 5 eV.", "At 633 nm, depending on the polarisation, it reflects 58% across c and 55% along c, a contrast of 2 points by the unrounded values.", "Between 0.5 and 5 eV, a small sphere of it in water absorbs with its most prominent peak at 1.44 eV, where its cross-section for each volume is 9.2 μm² per μm³ and ε is −0.67 + 15i for the polarisation that absorbs most. By 5 eV that cross-section has risen further, to 55. The sphere's plasmon needs ε₁ near −3.5 and a small ε₂.", "From 2.35 eV to 3.45 eV, ε₁ is negative for one polarisation and positive for another, and that is the widest of several such stretches. But to count as hyperbolic it has to be larger in size than ε₂ in both, and no such range is 0.05 eV wide. Within that stretch it comes nearest at 2.92 eV, where ε is −1.6 + 15i across c and 1.7 + 16i along c."]}, "run_times": {"this_property": ["r²SCAN single point with independent-particle optics (11 atoms, 7×7×7 k-mesh, 171 bands, k·p interpolation between the k-points): 3.3 min on 4 vCPUs (Intel Xeon)."]}}